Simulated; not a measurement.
{"formula": "K4Ce3DyS8", "space_group": "R-3m", "property": "relaxed structure and formation energy", "method": {"name": "r²SCAN+rVV10", "program": "our DFT code", "known_error": "On compounds with a large volume per atom in our tests, it missed measured formation enthalpies by 0.06 eV per atom and volumes by 1.7% on average. Its competing phases and elements may have used any of our builds. Put on one zero, their energies agreed within 0.13 meV per atom in nine of ten, but about one magnetic run in fifty ended in another state."}, "notes": ["A learned potential took the relaxation's first steps, and DFT finished it. No distortion of lower symmetry was looked for, except any that an order of spins or orbitals brings, so the crystal may be unstable against one.", "The hull is built from a list of measured and predicted phases of these elements, in the same method. Most of those were relaxed by a learned potential and then loosely by DFT, which in a few left the potential's cell as it was.", "A label such as K1 counts that element's sites, in the structure's order.", "The formation energy is relative to bcc K, fcc Ce, hcp Dy (taken without spin, though weak 5d moments would lower that metal by about 20 meV per atom in r²SCAN with 4f frozen) and orthorhombic S₈.", "Our list of phases has no other structure of this formula, so none was compared.", "Dy is calculated as trivalent, with its 4f electrons held in the core, so their moment and levels are left out. Its PAW file is pslibrary's, regenerated with an added f projector that was set by agreement with VASP.", "Holding 4f in the core leaves false steps in formation energy from one lanthanide to the next. The energy above the hull mostly cancels these steps. r²SCAN leaves the 4f electron of trivalent Ce at the Fermi level, which can make an insulator a metal. A partly filled 4f shell has several states in r²SCAN, and a calculation can end in one that is up to 0.1 eV per atom above the lowest. A frozen 4f shell overstates the lanthanides' contraction. In our r²SCAN tests against measured cells, insulators' volumes were typically 2% too large with Pr or Nd and 1 to 2% too small with Dy to Tm, against 0.5% too large with Y, La or Lu.", "Beside the open 4f shell of trivalent Ce, Eu or Yb, the gap in r²SCAN+rVV10 usually opens at the 4f levels, and was 4 to 8 times too narrow in our tests on five oxides.", "r²SCAN+rVV10 can choose the wrong magnetic order, or give one to a crystal that really has none.", "The moment on Ce is the spin alone, without the orbital moment, which opposes the spin and is usually larger."], "caution": "Some of these results are doubtful; see the notes after them.", "values": {"formation_energy_eV_per_atom": -2.154, "energy_above_hull_meV_per_atom": 5, "band_gap_eV": 0.72, "density_g_per_cm3": 3.78, "volume_Å3_per_atom": 27.32, "magnetic_order_without_the_4f_moments_of_Dy": "ferromagnetic", "kind_of_order_is_decided_in_this_method": false, "net_moment_without_the_4f_moments_of_Dy_μB_per_formula_unit": 3.0, "dimensions_of_bonding": 3, "is_polar": false, "nearest_neighbours_Å": {"Dy–S": 2.78, "Ce–S": 2.86, "K–S": 3.19}, "neighbours": {"K1": "6 S at 3.26 Å [KS₆ octahedron, angles 82 to 98°]", "K2": "6 S at 3.19 Å [KS₆ octahedron, angles 79 to 101°]", "Ce": "6 S (2 at 2.86 and 4 at 2.87 Å) [CeS₆ octahedron, angles 83 to 97°]", "Dy": "6 S at 2.78 Å [DyS₆ octahedron, angles 87 to 93°]", "S1": "3 Ce at 2.86 Å and 3 K at 3.19 Å", "S2": "1 Dy at 2.78 Å, 2 Ce at 2.87 Å and 3 K (2 at 3.19 and 1 at 3.26 Å)"}, "lowest_mixture_of_other_formulas": [{"formula": "KCeS2", "space_group": "R-3m", "share_of_atoms": 0.75, "formation_energy_eV_per_atom": -2.144, "structure_is_from": "the Materials Project"}, {"formula": "KDyS2", "space_group": "R-3m", "share_of_atoms": 0.25, "formation_energy_eV_per_atom": -2.206, "structure_is_from": "the Materials Project"}], "energy_above_that_mixture_meV_per_atom": 5}, "structure": {"cell": {"a": 8.338, "c": 21.783}, "sites": [["K", "3a", 0, 0, 0], ["K", "9e", 0.5, 0, 0], ["Ce", "9d", 0.5, 0, 0.5], ["Dy", "3b", 0, 0, 0.5], ["S", "6c", 0, 0, 0.2372], ["S", "18h", 0.162, 0.838, 0.5691]], "relaxed_in": "r²SCAN+rVV10", "before_relaxation": {"source": "a calculated one from the Alexandria database", "space_group": "R-3m", "cell": {"a": 8.353, "c": 22.087}, "sites": [["K", "3a", 0, 0, 0], ["K", "9e", 0.5, 0, 0], ["Ce", "9d", 0.5, 0, 0.5], ["Dy", "3b", 0, 0, 0.5], ["S", "6c", 0, 0, 0.2357], ["S", "18h", 0.1629, 0.8371, 0.568]]}}, "notes_on_the_results": {"notes": ["Through its 6 S, Ce shares edges with 4 Ce and 2 Dy. Through its 6 S, Dy shares edges with 6 Ce. That count leaves out K.", "The magnetic order is undecided, since the lowest states are too close to rank with confidence.", "The gap depends on the order: in r²SCAN+rVV10 and on the same k-points, another state, with opposed spins and no net moment, has a gap that is 0.05 eV wider.", "Whether the band gap is direct is left open, since the calculated cell is nearly 4 copies of a smaller one, whose bands it folds together."]}, "run_times": {"relaxation_and_ground_state": ["The learned potential PET-OMat, first guess at the structure, which DFT may not use (16 atoms): 7 s on 4 vCPUs (Intel Xeon).", "Our DFT code, r²SCAN+rVV10 single point, 3 runs (16 atoms): from 16 s (50 k-points, light settings) to 34 s (3×3×3 k-mesh, spin-polarised) on 4 vCPUs (Intel Xeon), summing to 75 s.", "Our DFT code, r²SCAN+rVV10 single point, 10 runs (spin-polarised): from 9 s (16 atoms, 4×4×4 k-mesh, light settings) to 55 s (32 atoms, 32 k-points, light settings) on 16 vCPUs (Intel Xeon), summing to 4.2 min.", "Our DFT code, r²SCAN+rVV10 relaxation (16 atoms, 50 k-points, spin-polarised, 4 steps): 37 s on 16 vCPUs (Intel Xeon).", "Our DFT code, r²SCAN+rVV10 single point with band energies, 2 runs (16 atoms, 98 k-points, spin-polarised): 28 s (bands at 22 k-points) and 37 s (bands at 51 k-points) on 16 vCPUs (Intel Xeon).", "Together these used 1.7 vCPU-hours."]}}